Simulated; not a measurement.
{"formula": "LuAl2", "space_group": "Fd-3m", "property": "relaxed structure and formation energy", "method": {"name": "r²SCAN", "program": "dft", "known_error": "On alloys and other crystals with few anions or none in our tests, it missed measured formation enthalpies by 0.05 eV per atom and volumes by 1.5% on average. Its competing phases and elements may have used one too. Put on one zero, their energies agreed within 0.13 meV per atom in nine of ten, but about one magnetic run in fifty ended in another state."}, "notes": ["A learned potential took the relaxation's first steps, and DFT finished it. No distortion of lower symmetry was looked for, except any that an order of spins or orbitals brings, so the crystal may be unstable against one.", "The hull is built from a list of measured and predicted phases of these elements, in the same method. Most of those were relaxed by a learned potential and then loosely by DFT, which in a few left the potential's cell as it was.", "The states at the Fermi level are averaged over about 0.1 eV.", "The formation energy is relative to hcp Lu (ferromagnetic in r²SCAN, unlike the real metal; the moments lower it by about 25 meV per atom) and fcc Al."], "structure": {"origin_choice": 2, "cell": {"a": 7.703}, "sites": [["Lu", "8a", 0.125, 0.125, 0.125], ["Al", "16d", 0.5, 0.5, 0.5]], "relaxed_in": "r²SCAN", "before_relaxation": {"source": "a calculated one from the Materials Project", "space_group": "Fd-3m", "origin_choice": 2, "cell": {"a": 7.712}, "sites": [["Lu", "8a", 0.125, 0.125, 0.125], ["Al", "16d", 0.5, 0.5, 0.5]]}}, "values": {"formation_energy_eV_per_atom": -0.543, "energy_above_hull_meV_per_atom": 0, "cohesive_energy_eV_per_atom": 4.38, "band_gap_eV": 0.0, "states_at_fermi_level_per_eV_per_atom": 0.56, "unenhanced_sommerfeld_coefficient_mJ_per_K2_per_mol_of_atoms": 1.33, "density_g_per_cm3": 6.65, "volume_Å3_per_atom": 19.04, "magnetic_order": "none", "dimensions_of_bonding": 3, "is_polar": false, "nearest_neighbours_Å": {"Al–Al": 2.72, "Lu–Al": 3.19}, "neighbours": {"Lu": "12 Al at 3.19 Å and 4 Lu at 3.34 Å", "Al": "6 Al at 2.72 Å and 6 Lu at 3.19 Å [icosahedron]"}, "lowest_mixture_of_other_formulas": [{"formula": "Lu3Al5", "space_group": "Pnma", "share_of_atoms": 0.667, "formation_energy_eV_per_atom": -0.459, "structure_is_by_analogy": true}, {"formula": "LuAl3", "space_group": "Pm-3m", "share_of_atoms": 0.333, "formation_energy_eV_per_atom": -0.449, "structure_is_from": "the Materials Project"}], "energy_above_that_mixture_meV_per_atom": -87}, "measured": ["The measured Debye temperature is 384 K (quoted by Liu et al., arXiv:2301.12773, 2023).", "The measured Sommerfeld coefficient is 5.6 mJ/K² per mole of formula units, with a small amount of a second phase, below 20 K, from the heat capacity, on a polycrystal (Hungsberg, thesis, 1970).", "Measured: Sommerfeld coefficient 1.87 mJ/(K²·mol of atoms).", "Measured: Sommerfeld coefficient 1.87 mJ/(K² mol of atoms) (with a small amount of a second phase, below 20 K, from the heat capacity, on a polycrystal).", "Measured: band gap 0 eV (C15 (Cu2Mg type), a metal, no gap).", "Measured: density 6.552 g/cm³ (X-ray density)."], "notes_on_the_results": {"notes": ["Learned potentials relaxed some other structures of this formula and put them higher, and DFT didn't calculate them, so one may still be lower. The nearest are in space groups Imma and Cmmm, and are estimated to lie about 55 and 140 meV per atom higher.", "The relaxed crystal is itself among the listed phases, one from the Materials Project, and the Materials Project or the COD lists a sample in its space group.", "No lower state came from starting with parallel or opposed spins."]}, "run_times": {"relaxation_and_ground_state": ["r²SCAN single point, 9 runs (6 atoms): from 5 s (7×7×7 k-mesh, light settings) to 9 s (8×8×8 k-mesh, light settings) on 4 vCPUs, summing to 61 s.", "r²SCAN single point, 3 runs (12 atoms, spin-polarised, light settings): from 4 s (256 k-points) to 10 s (216 k-points) on 16 vCPUs (AMD EPYC), summing to 22 s.", "r²SCAN relaxation (6 atoms, 7×7×7 k-mesh, 4 steps): 9 s on 4 vCPUs (AMD EPYC).", "r²SCAN single point with band energies (6 atoms, 7×7×7 k-mesh, bands at 72 k-points): 7 s on 4 vCPUs (AMD EPYC).", "Together these used 11 vCPU-minutes."]}}